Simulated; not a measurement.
{"formula": "LiBa4Ta3O12", "space_group": "P6_3mc", "property": "relaxed structure and ground state", "method": {"name": "PBE+D3", "program": "dft", "in_general": "The crystal is relaxed with density functional theory in a plane-wave PAW code, using PBE+D3, with spin. That is PBE, a GGA functional, with the D3(BJ) correction for dispersion forces. DFT starts from a learned potential's guess (PET-MAD or PET-OMat) where that lies near the starting structure, and from the starting structure too where the guess goes far. A few collinear magnetic orders are tried wherever a moment survives, and the relaxation keeps the starting symmetry unless such an order lowers it. All this is at 0 K, for perfectly ordered crystals, without zero-point energy, spin–orbit coupling or a Hubbard U."}, "values": {"volume_Å3_per_atom": 13.92, "density_g_per_cm3": 7.7, "formation_energy_eV_per_atom": -3.048, "band_gap_eV": 3.23, "least_direct_gap_eV": 3.23, "magnetic_order": "none"}, "structure": {"cell": {"a": 5.797, "c": 19.136}, "sites": [["Li", "2a", 0, 0, 0.0238], ["Ba", "2a", 0, 0, 0.1861], ["Ba", "2b", "1/3", "2/3", 0.0442], ["Ba", "2b", "1/3", "2/3", 0.4419], ["Ba", "2b", "1/3", "2/3", 0.8204], ["Ta", "2a", 0, 0, 0.3802], ["Ta", "2b", "1/3", "2/3", 0.25], ["Ta", "2b", "1/3", "2/3", 0.6231], ["O", "6c", 0.1688, 0.8312, 0.3108], ["O", "6c", 0.1725, 0.8275, 0.571], ["O", "6c", 0.1602, 0.8398, 0.9324], ["O", "6c", 0.4991, 0.5009, 0.1926]], "relaxed_in": "PBE+D3", "starting_structure": "a measured one from the Crystallography Open Database", "before_relaxation": {"space_group": "P6_3mc", "cell": {"a": 5.802, "c": 19.085}, "sites": [["Li", "2a", 0, 0, 0], ["Ba", "2a", 0, 0, 0.1875], ["Ba", "2b", "1/3", "2/3", 0.0625], ["Ba", "2b", "1/3", "2/3", 0.4375], ["Ba", "2b", "1/3", "2/3", 0.8125], ["Ta", "2a", 0, 0, 0.375], ["Ta", "2b", "1/3", "2/3", 0.25], ["Ta", "2b", "1/3", "2/3", 0.625], ["O", "6c", 0.1667, 0.8333, 0.3125], ["O", "6c", 0.1667, 0.8333, 0.5625], ["O", "6c", 0.1667, 0.8333, 0.9375], ["O", "6c", 0.5, 0.5, 0.1875]]}}, "measured": ["The calculation began from the structure of COD 1528754 (Negas et al., Journal of Solid State Chemistry, 1973)."], "notes_on_the_results": {"notes": ["Relaxed LiBa₄Ta₃O₁₂: space group P6_3mc, 40 atoms in the primitive cell, 13.92 Å³ per atom, 7.70 g/cm³", "Neighbours: Li has 6 O (3 at 1.95 and 3 at 2.38 Å) [LiO₆ octahedron, uneven bonds, angles 72 to 100°]. Ba1 and Ba4 have 12 O at 2.76 to 2.97 Å [BaO₁₂ cuboctahedron]. Ba2 has 12 O (3 at 2.76, 6 at 2.94 and 3 at 3.29 Å) [BaO₁₂ cuboctahedron]. Ba3 has 12 O (6 at 2.91, 3 at 2.95 and 3 at 3.00 Å) [BaO₁₂ anticuboctahedron]. Ta1 and Ta3 have 6 O (3 at 1.89 to 1.90 and 3 at 2.15 Å) [TaO₆ octahedron, uneven bonds, angles 86 to 95°]. Ta2 has 6 O (3 at 1.99 and 3 at 2.02 Å) [TaO₆ octahedron]. O1 and O4 have 2 Ta at 1.99 to 2.15 Å (175 to 177° apart) and 4 Ba at 2.90 to 3.29 Å. O2 has 1 Ta at 1.90 Å, 1 Li at 1.95 Å and 4 Ba (1 at 2.80, 2 at 2.94 and 1 at 2.95 Å). O3 has 1 Ta at 1.89 Å, 1 Li at 2.38 Å and 4 Ba (2 at 2.76 and 2 at 2.91 Å). The shortest Li–Ta distance is 2.75 Å, Li–Ba 3.11 Å, Ba–Ta 3.47 Å and Ba–Ba 3.88 Å.", "DFT ends in this structure both from the starting structure and from a learned potential's guess.", "Formation energy: −3.048 eV per atom, from bcc Li (space group Im-3m), bcc Ba (space group Im-3m), bcc Ta (space group Im-3m) and O₂ molecules.", "Magnetism: no moments survive from a start with parallel spins.", "Band gap (PBE+D3): 3.23 eV, direct, at Γ."]}, "run_times": {"this_calculation": ["The learned potential PET-MAD, first guess at the structure, which DFT may not use (40 atoms): 11 s on 4 vCPUs (Intel Xeon).", "PBE+D3 single point, 3 runs (40 atoms): from 36 s (32 k-points, spin-polarised) to 46 s (98 k-points) on 4 vCPUs (AMD EPYC), summing to 2.0 min.", "PBE+D3 relaxation (40 atoms, 32 k-points, 6 steps): 10 s on 16 vCPUs (AMD EPYC).", "PBE+D3 relaxation (40 atoms, 16 k-points, 8 steps): 25 s on 4 vCPUs (AMD EPYC).", "PBE+D3 single point with band energies (40 atoms, 32 k-points, bands at 40 k-points): 27 s on 16 vCPUs (AMD EPYC).", "PBE+D3 single point with band energies (40 atoms, 32 k-points, bands at 4 k-points): 27 s on 4 vCPUs (AMD EPYC).", "s-dftd3, D3 dispersion energies at several volumes (40 atoms): 1 s on 4 vCPUs (Intel Xeon).", "Together these used 22 vCPU-minutes."]}}